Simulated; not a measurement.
{"title": "Co-reactant's ligand exchange, on AlN(10-10), with one NH₂ on each top Al and one H on each top N: first AlMe₂Cl monomer binds at N–H and loses Me as CH₄; and in this step N₂H₄ replaces the grafted group's Me with NHNH₂, releasing CH₄", "sort": "co-reactant's ligand exchange", "process": "Steps of this sort occur in a co-reactant's half-cycle of atomic layer deposition. These molecules and this surface are one of many combinations that were calculated for comparison, and need not be a working process.", "equation": "N–AlMeCl* + N₂H₄ → N–AlCl(NHNH₂)* + CH₄", "notation": "A star marks what is bound to the surface. The atoms before a grafted atom count the surface's hydrogens that its ligands have taken, and it may be bonded to more. Me is methyl.", "surface": "AlN(10-10), with one NH₂ on each top Al and one H on each top N, carrying the product of N–H* + AlMe₂Cl → N–AlMeCl* + CH₄. Its Al atom is bonded to one N and one NH₂ of the face's own", "molecules": ["AlMe₂Cl, chlorodimethylaluminium (DMAC)", "N₂H₄, hydrazine", "CH₄, methane"], "series": [{"series": "on several surfaces: first AlMe₂Cl monomer binds at X–H and loses Me as CH₄; and in this step N₂H₄ replaces the grafted group's Me with NHNH₂, releasing CH₄", "what_changes": "the surface", "here": "AlN(10-10), with one NH₂ on each top Al and one H on each top N"}, {"series": "on AlN(10-10), with one NH₂ on each top Al and one H on each top N: first a precursor of Al binds at N–H and loses Me as CH₄; and in this step N₂H₄ replaces the grafted group's Me with NHNH₂, releasing CH₄", "what_changes": "the rest of the precursor", "here": "AlMe₂Cl monomer"}, {"series": "on AlN(10-10), with one NH₂ on each top Al and one H on each top N: first AlMe₂Cl monomer binds at N–H and loses Me as CH₄; and in this step HY replaces the grafted group's Me with Y, releasing CH₄", "what_changes": "the molecule HY", "here": "N₂H₄"}], "method": {"slab": "The slab was cut from the bulk crystal, with 4 bilayers and the same ending on its back. That and the lowest 2 bilayers are held. The best arrangements from annealing with the learned potential PET-MAD-S were at most 0.01 eV lower in DFT. The cell has r²SCAN+rVV10's own lattice constants. For this record DFT relaxed all but the 72 held atoms of the slab's 149 (Al₄₉CH₃₈N₆₀Cl), in a periodic cell of 10.56 by 9.95 Å at 118° (0.93 nm²) that is 30 Å high. Any DFT that went into making the slab beforehand, as for its lattice constants, was done in our DFT code, another plane-wave PAW code.", "dft": "Plane-wave PAW DFT in VASP 6.6.1, with a cutoff of 500 eV, the Γ point alone, Gaussian smearing of 0.01 eV and a dipole correction. Each gas is one molecule in a box, at the same cutoff. The PAW datasets are VASP's Al, C_GW_new, Cl_h, H_GW and N_GW_new, whose projectors are applied in real space on slabs. Structures were converged on r²SCAN+rVV10's own forces, to 0.03 eV/Å unless a doubt says otherwise, by our optimiser, in which a learned potential only chooses the next point. Each energy is then a single point from a fresh start, with its total moment held at a whole number. Where a closed shell on a slab had orbitals that polarise easily, or a narrow gap, a start with opposed moments was tried too, and a triplet if that won, if the gap was narrow or, in r²SCAN+rVV10, if one atom had filled and empty levels close together. A molecule with a small gap was tried at other total moments. Other methods began from r²SCAN+rVV10's moments, and on a slab kept an open shell's total. The lowest state is given, and that search can miss a lower one. The values in HSE06-D3(BJ), rev-vdW-DF2 and RPBE are such single points on r²SCAN+rVV10's structures, and not those methods' own minima or saddles. RPBE has no dispersion term, so can put a state that dispersion binds, as it does a large adsorbed molecule, far too high. Short launches in RPBE start each run, seed its spins, and print the charges of r²SCAN+rVV10's orbitals, which they then hold still. Their energies and forces, of which VASP can warn, aren't used.", "search": "Paths were searched with the potential PET-MAD (PET-MAD-S 1.6, learned from r²SCAN without spin), with D3(BJ) added. From 4 choices of reacting atoms it relaxed 200 poses with the bonds half made, tried to climb from 32 of them to saddles, and drove the bonds from 20 other starts, and found 29 paths, repeats included. The choices were of these sorts: at the grafted Al, with the molecule's hydrogen going straight to the Me; at the grafted Al, with the molecule's proton passed on by an NH₂ bonded to one Al; at the grafted Al, with the molecule's proton passed on by an NH₂ bonded to two Al. A second learned potential made 153 further searches for saddles and relaxed 200 poses of the adsorbed gas. The path that is given began as the second potential's proposal. 7 of the lowest paths were then tried in DFT. The record gives one that runs downhill from the gas if there is one, and otherwise the lowest, preferring those without side reactions. Each saddle has a negative curvature in DFT, and was followed down on both sides. A lower path, or another reaction altogether, may exist. Any barrier between the gas and the path's start wasn't searched for in DFT.", "zero_point_terms": "They are harmonic, from the vibrations of 16 atoms at and around the reacting bonds, with all the others held. Each is for r²SCAN+rVV10's own states, and needn't suit a method whose value is between others. DFT's are from central differences of 0.03 Å, which soften the turning of an X–H, so that a free H₂'s or HF's reads up to about 200i cm⁻¹. "}, "known_errors": ["This sort of step missed our check against measurements. Against 4 measured apparent activation energies, of silanes with silica's OH and of water with Al–CH₃, with zero-point terms added, r²SCAN+rVV10 was off by 0.27 eV on average (31% of their mean size), and too low in 2. On the same structures the error was 0.26 eV (30%) in HSE06-D3(BJ), 0.28 eV (33%) in rev-vdW-DF2, 0.48 eV (56%) in RPBE. Of 5 differences over 0.3 eV between those cases, r²SCAN+rVV10 had the right sign in 3, and was off by 0.45 eV (55%) on average. One reference was measured in supercritical CO₂, and one is our slope through two measured rates. No barrier of a metal precursor, or on a nitride, was checked. As a rough test of energies, one molecule's ligand exchanges in r²SCAN+rVV10 released this share of a whole cycle's measured heat, which includes the film's condensation: 72% for Al₂O₃. These checks, and any counts of repeated searches, are from calculations in our DFT code, another code. On our DFT code's structures for 81 cases, VASP's barriers and energies differed from that code's by a mean 0.016 eV in r²SCAN+rVV10 (1.4% of their mean size), by 0.009 eV or less in HSE06-D3(BJ) and RPBE (under 1%), and by 0.031 eV in rev-vdW-DF2 (3%). In the 38 quickest of 64 cases that were repeated whole, r²SCAN+rVV10's values differed by a median 0.013 eV (1%). But three of those searches ended with another path or site, and had values up to fourfold, or 1.5 eV, apart.", "In 97 random steps of this kind, searched with one potential, a second search with twice the tries found a path more than 0.1 eV lower, or one with no barrier, in 16, where barriers averaged 0.9 eV. Three slower ones hadn't ended, and neither search can find a mechanism that wasn't among its routes.", "In our DFT code, a finer k-mesh moved barriers and reaction energies by under 0.01 eV on average (under 1%), and by 0.17 eV at most.", "Energies are electronic ones, extrapolated to no smearing, with no zero-point, thermal or entropy terms and no spin–orbit coupling. They hold for this slab and coverage, and the slab's size wasn't varied for this case."], "doubts": ["Some of these results are doubtful; see the notes after them."], "reacting_bonds": {"site_and_mechanism": "at the grafted Al, with the molecule's hydrogen going straight to the Me", "bonds_to_form": ["H152–C145", "Al144–N150"], "bonds_to_break": ["N150–H152", "Al144–C145"]}, "outcome": "One saddle was found on the path.", "values": [{"quantity": "barrier", "definition": "The energy of the saddle less that of the adsorbed complex. The path itself starts 1.11 eV above the latter, and no barrier between those two was calculated.", "eV": {"r²SCAN+rVV10": 1.8, "HSE06-D3(BJ)": 1.94, "rev-vdW-DF2": 1.72, "RPBE": 1.26}, "agreement": "The slab's 3 methods with dispersion span 0.22 eV, or 12% of r²SCAN+rVV10's value.", "zero_point_term_to_add_eV": {"r²SCAN+rVV10": -0.15}}, {"quantity": "saddle's energy from the gas", "definition": "The energy of the saddle less that of the reactants apart. It's negative where the saddle lies below the gas's level.", "eV": {"r²SCAN+rVV10": 1.17, "HSE06-D3(BJ)": 1.33, "rev-vdW-DF2": 1.15, "RPBE": 1.32}, "agreement": "The slab's 3 methods with dispersion agree on the sign, and span 0.18 eV, or 15% of r²SCAN+rVV10's value. RPBE, without dispersion, has the same sign as r²SCAN+rVV10.", "zero_point_term_to_add_eV": {"r²SCAN+rVV10": -0.1}}, {"quantity": "reverse barrier", "definition": "The energy of the saddle less that of the path's end.", "eV": {"r²SCAN+rVV10": 2.0, "HSE06-D3(BJ)": 2.01, "rev-vdW-DF2": 1.92, "RPBE": 1.88}, "agreement": "The slab's 3 methods with dispersion span 0.09 eV, or 4% of r²SCAN+rVV10's value.", "zero_point_term_to_add_eV": {"r²SCAN+rVV10": -0.09}}, {"quantity": "largest rise", "definition": "Each method's own largest rise from one state to a later one, between the reactants and the products, among the states that it calculated. In r²SCAN+rVV10 it's from the adsorbed complex to the saddle.", "eV": {"r²SCAN+rVV10": 1.8, "HSE06-D3(BJ)": 1.94, "rev-vdW-DF2": 1.72, "RPBE": 1.32}, "agreement": "The slab's 3 methods with dispersion span 0.22 eV, or 12% of r²SCAN+rVV10's value.", "zero_point_term_to_add_eV": {"r²SCAN+rVV10": -0.15}}, {"quantity": "adsorption energy", "definition": "The energy of the adsorbed complex less that of the reactants apart. It's negative where the gas binds, before it reacts. Only places near the reacting sites were searched.", "eV": {"r²SCAN+rVV10": -0.64, "HSE06-D3(BJ)": -0.61, "rev-vdW-DF2": -0.56, "RPBE": 0.06}, "agreement": "The slab's 3 methods with dispersion agree on the sign, and span 0.08 eV, or 12% of r²SCAN+rVV10's value. RPBE, without dispersion, has the opposite sign to r²SCAN+rVV10.", "zero_point_term_to_add_eV": {"r²SCAN+rVV10": 0.05}}, {"quantity": "reaction energy", "definition": "The energy of the products apart less that of the reactants apart. It's negative where the step releases energy. The surface after was relaxed from this path's end, and may not be in its lowest form.", "eV": {"r²SCAN+rVV10": -0.6, "HSE06-D3(BJ)": -0.45, "rev-vdW-DF2": -0.57, "RPBE": -0.72}, "agreement": "The slab's 3 methods with dispersion agree on the sign, and span 0.15 eV, or 25% of r²SCAN+rVV10's value. RPBE, without dispersion, has the same sign as r²SCAN+rVV10.", "zero_point_term_to_add_eV": {"r²SCAN+rVV10": -0.05}}, {"quantity": "reaction energy to the lowest product found", "definition": "The same equation's energy, to the lowest product of a separate search over sites and conformers, which a learned potential proposed and DFT relaxed. No path to that product was calculated. This case's series take this value. Its route or site, before it relaxed: at the grafted Al, with the molecule's hydrogen going straight to the Me. In it Al144 is bonded to N150, N94, N103, N105 and Cl149; N150 is bonded to H153, N151 and Al144.", "eV": {"r²SCAN+rVV10": -1.23, "HSE06-D3(BJ)": -1.13, "rev-vdW-DF2": -1.17, "RPBE": -1.02}, "agreement": "The slab's 3 methods with dispersion agree on the sign, and span 0.10 eV, or 8% of r²SCAN+rVV10's value. RPBE, without dispersion, has the same sign as r²SCAN+rVV10."}, {"quantity": "reaction energy before anything leaves", "definition": "The energy of the path's end less that of the reactants apart.", "eV": {"r²SCAN+rVV10": -0.83, "HSE06-D3(BJ)": -0.68, "rev-vdW-DF2": -0.77, "RPBE": -0.55}, "agreement": "The slab's 3 methods with dispersion agree on the sign, and span 0.15 eV, or 18% of r²SCAN+rVV10's value. RPBE, without dispersion, has the same sign as r²SCAN+rVV10.", "zero_point_term_to_add_eV": {"r²SCAN+rVV10": 0.0}}, {"quantity": "desorption energy of what leaves", "definition": "The energy of the products apart less that of the path's end. It includes the surface's relaxation afterwards, and no barrier to it was searched for.", "eV": {"r²SCAN+rVV10": 0.23, "HSE06-D3(BJ)": 0.23, "rev-vdW-DF2": 0.19, "RPBE": -0.17}, "agreement": "The slab's 3 methods with dispersion agree on the sign, and span 0.04 eV, or 17% of r²SCAN+rVV10's value. RPBE, without dispersion, has the opposite sign to r²SCAN+rVV10.", "zero_point_term_to_add_eV": {"r²SCAN+rVV10": -0.04}}], "rate_constants": {"about": "log₁₀ of rates in s⁻¹ over one saddle at one site, by harmonic transition-state theory. Each takes its method's energies, and r²SCAN+rVV10's quantum vibrations of the atoms that the zero-point terms cover, with those under 50 cm⁻¹ raised to that. The spread is that of the methods with dispersion. It isn't the whole error, since tunnelling, other paths, anharmonic motion and the other atoms' entropy are left out. None is given where a barrier is too low for the theory, or from a molecule that the method binds by under 3kT. They haven't been checked against measurements, and aren't rates of growth or etching.", "tables": [{"of": "From the gas over the saddle. It's for a free site and an ideal gas at 1 Torr, and holds while adsorbed molecules mostly desorb again. None is given where they would mostly fill the site.", "rates": [{"celsius": 100, "log10_per_second": {"r²SCAN+rVV10": -12.6, "HSE06-D3(BJ)": -14.8, "rev-vdW-DF2": -12.4, "RPBE": -14.7}, "spread_in_decades": 2.4}, {"celsius": 200, "log10_per_second": {"r²SCAN+rVV10": -9.4, "HSE06-D3(BJ)": -11.2, "rev-vdW-DF2": -9.3, "RPBE": -11.1}, "spread_in_decades": 1.9}, {"celsius": 300, "log10_per_second": {"r²SCAN+rVV10": -7.4, "HSE06-D3(BJ)": -8.8, "rev-vdW-DF2": -7.2, "RPBE": -8.7}, "spread_in_decades": 1.6}, {"celsius": 400, "log10_per_second": {"r²SCAN+rVV10": -5.9, "HSE06-D3(BJ)": -7.1, "rev-vdW-DF2": -5.8, "RPBE": -7.0}, "spread_in_decades": 1.3}]}, {"of": "From the adsorbed complex over the saddle. The molecule can desorb instead, so this doesn't rank gases by how readily they react.", "rates": [{"celsius": 100, "log10_per_second": {"r²SCAN+rVV10": -9.7, "HSE06-D3(BJ)": -11.5, "rev-vdW-DF2": -8.5, "RPBE": null}, "spread_in_decades": 3.0}, {"celsius": 200, "log10_per_second": {"r²SCAN+rVV10": -4.9, "HSE06-D3(BJ)": -6.4, "rev-vdW-DF2": -4.0, "RPBE": null}, "spread_in_decades": 2.4}, {"celsius": 300, "log10_per_second": {"r²SCAN+rVV10": -1.8, "HSE06-D3(BJ)": -3.1, "rev-vdW-DF2": -1.1, "RPBE": null}, "spread_in_decades": 2.0}, {"celsius": 400, "log10_per_second": {"r²SCAN+rVV10": 0.3, "HSE06-D3(BJ)": -0.7, "rev-vdW-DF2": 1.0, "RPBE": null}, "spread_in_decades": 1.7}]}, {"of": "Backwards from the path's end over the saddle. The molecule can desorb instead, so this doesn't rank gases by how readily they react.", "rates": [{"celsius": 100, "log10_per_second": {"r²SCAN+rVV10": -14.1, "HSE06-D3(BJ)": -14.2, "rev-vdW-DF2": -12.9, "RPBE": null}, "spread_in_decades": 1.3}, {"celsius": 200, "log10_per_second": {"r²SCAN+rVV10": -8.7, "HSE06-D3(BJ)": -8.8, "rev-vdW-DF2": -7.8, "RPBE": null}, "spread_in_decades": 1.0}, {"celsius": 300, "log10_per_second": {"r²SCAN+rVV10": -5.2, "HSE06-D3(BJ)": -5.3, "rev-vdW-DF2": -4.5, "RPBE": null}, "spread_in_decades": 0.8}, {"celsius": 400, "log10_per_second": {"r²SCAN+rVV10": -2.7, "HSE06-D3(BJ)": -2.8, "rev-vdW-DF2": null, "RPBE": null}}]}]}, "notes": ["HSE06-D3(BJ)'s exact exchange is on VASP's coarser grid (PRECFOCK = Fast). "], "states": {"about": "All of these are r²SCAN+rVV10's, unless a key names another method. An atom's number is its place in the cell, and a bonded neighbour is any atom within about 1.3 times the sum of the covalent radii, which at a saddle can be a mere contact. Energies count from the surface before the step, with any arriving gas far away. An imaginary wavenumber is from DFT's curvature along a direction that the optimiser's model gave, so its size is roughly a lower limit. Stiff vibrations are the harmonic ones above 1300 cm⁻¹, of the atoms around the reacting bonds alone. A slab's gap and edges are those of the whole thin slab at its k-points, surface states and underside included, so they aren't the material's own. Where a molecule has no bound empty level, its LUMO is a state of its box. The dipole is the whole cell's, and is positive where its positive end is on top. Bader's charges are from VASP's smooth valence density, in basins that critic2 found, and in tests lay up to 0.23 e from those of our DFT code (about 6% of Si's, and 10% of H's). ", "in_order": [{"state": "the surface before the step", "is": "a minimum", "lengths_Å": {"Al144–C145": 1.97}, "stiff_vibrations_per_cm": [1442, 1462, 1484, 2990, 3061, 3078, 3270, 3364], "bonded_neighbours_Å": {"Al144": "N94 1.91, N103 1.93, C145 1.97, Cl149 2.20", "C145": "H147 1.09, H148 1.10, H146 1.10, Al144 1.97"}, "bader_charges_e": {"Al144": 2.37, "C145": -0.67}, "gap_eV": {"r²SCAN+rVV10": 4.19, "HSE06-D3(BJ)": 4.94}, "band_edges_from_the_vacuum_eV": {"r²SCAN+rVV10": {"highest_filled": -5.77, "lowest_empty": -1.59}, "HSE06-D3(BJ)": {"highest_filled": -6.44, "lowest_empty": -1.5}}, "dipole_e_Å": -0.25}, {"state": "the arriving gas", "is": "a molecule of N₂H₄", "lengths_Å": {"N150–H152": 1.02}, "stiff_vibrations_per_cm": [1328, 1666, 1680, 3418, 3430, 3524, 3530], "bonded_neighbours_Å": {"N150": "H153 1.01, H152 1.02, N151 1.43", "H152": "N150 1.02"}, "bader_charges_e": {"N150": -0.81, "H152": 0.4}, "homo_lumo_gap_eV": {"r²SCAN+rVV10": 5.76, "HSE06-D3(BJ)": 6.31}}, {"state": "the adsorbed complex", "is": "a minimum off the path, the lowest that was found with the gas whole, which may lie at another site", "energy_eV": -0.64, "lengths_Å": {"N150–H152": 1.02, "N150–H116": 2.01, "N151–H107": 2.22}, "bonded_neighbours_Å": {"H107": "N105 1.02", "H116": "N93 1.04", "N150": "H153 1.02, H152 1.02, N151 1.44", "N151": "H155 1.02, H154 1.02, N150 1.44", "H152": "N150 1.02"}, "bader_charges_e": {"H107": 0.45, "H116": 0.48, "N150": -0.84, "N151": -0.83, "H152": 0.41, "sum over the atoms from the gas": 0.03}, "gap_eV": {"r²SCAN+rVV10": 4.18, "HSE06-D3(BJ)": 4.93}, "dipole_e_Å": -0.14, "other_bonds_since_the_reactants": "N105–Al144 formed"}, {"state": "the path's start", "is": "a minimum", "energy_eV": 0.47, "lengths_Å": {"H152–C145": 2.49, "Al144–N150": 2.14, "N150–H152": 1.02, "Al144–C145": 2.01}, "other_bonds_since_the_reactants": "N97–Al144 formed, and N94–Al144 parted"}, {"state": "the saddle", "is": "a saddle", "energy_eV": 1.17, "lengths_Å": {"H152–C145": 1.47, "Al144–N150": 1.95, "N150–H152": 1.25, "Al144–C145": 2.3}, "angles_deg": {"N150–H152–C145": 160, "Al144–C145–H152": 55, "H152–N150–Al144": 68, "C145–Al144–N150": 78}, "imaginary_wavenumber_per_cm": 1196, "bonded_neighbours_Å": {"Al144": "H152 1.88, N103 1.89, N150 1.95, N97 2.02, Cl149 2.20, C145 2.30", "C145": "H148 1.10, H147 1.10, H146 1.10, Al144 2.30", "N150": "H153 1.02, H152 1.25, N151 1.44, Al144 1.95", "H152": "N150 1.25, Al144 1.88"}, "bader_charges_e": {"Al144": 2.43, "C145": -0.49, "N150": -1.05, "H152": 0.4}, "gap_eV": {"r²SCAN+rVV10": 3.82, "HSE06-D3(BJ)": 4.54}, "dipole_e_Å": 0.07, "other_bonds_since_the_reactants": "N97–Al144 formed, and N94–Al144 parted"}, {"state": "the path's end", "is": "a minimum", "energy_eV": -0.83, "lengths_Å": {"H152–C145": 1.09, "Al144–N150": 1.78, "N150–H152": 3.97, "Al144–C145": 4.25}, "bonded_neighbours_Å": {"Al144": "N150 1.78, N103 1.88, N97 1.93, N151 2.48, Cl149 2.16", "C145": "H148 1.09, H152 1.09, H147 1.09, H146 1.09", "N150": "H153 1.01, N151 1.44, Al144 1.78", "H152": "C145 1.09"}, "bader_charges_e": {"Al144": 2.42, "C145": 0.04, "N150": -1.18, "H152": -0.02}, "gap_eV": {"r²SCAN+rVV10": 3.95, "HSE06-D3(BJ)": 4.69}, "dipole_e_Å": -0.03, "other_bonds_since_the_reactants": "N97–Al144 and Al144–N151 formed, and N94–Al144 parted"}, {"state": "the surface after the step", "is": "a minimum", "lengths_Å": {"Al144–N150": 1.78}, "stiff_vibrations_per_cm": [1343, 1574, 1666, 3031, 3286, 3375, 3457, 3545], "bonded_neighbours_Å": {"Al144": "N150 1.78, N103 1.88, N97 1.93, N151 2.48, Cl149 2.16", "N150": "H153 1.01, N151 1.44, Al144 1.78"}, "bader_charges_e": {"Al144": 2.42, "N150": -1.18}, "gap_eV": {"r²SCAN+rVV10": 3.87, "HSE06-D3(BJ)": 4.6}, "band_edges_from_the_vacuum_eV": {"r²SCAN+rVV10": {"highest_filled": -5.36, "lowest_empty": -1.49}, "HSE06-D3(BJ)": {"highest_filled": -5.97, "lowest_empty": -1.36}}, "dipole_e_Å": -0.07, "other_bonds_since_the_reactants": "N97–Al144 and Al144–N151 formed, and N94–Al144 parted"}, {"state": "the leaving gas", "is": "a molecule of CH₄", "lengths_Å": {"H152–C145": 1.09}, "bonded_neighbours_Å": {"C145": "H148 1.09, H147 1.09, H152 1.09, H146 1.09", "H152": "C145 1.09"}, "bader_charges_e": {"C145": 0.05, "H152": -0.05}, "homo_lumo_gap_eV": {"r²SCAN+rVV10": 9.67, "HSE06-D3(BJ)": 10.15}}]}, "structures": {"about": "Positions in Å of the reacting groups and the atoms that hold them, with the vacuum along +z. The slab is periodic in its plane, so two bonded atoms may be printed a cell apart. The minima and saddles are r²SCAN+rVV10's.", "the path's start": "N97 -1.96 7.11 19.44; N103 0.91 8.01 19.24; Al144 -0.29 7.33 20.55; C145 0.60 7.35 22.35; H146 1.00 8.30 22.74; H147 1.46 6.67 22.29; H148 -0.03 6.92 23.15; Cl149 -0.22 5.04 20.60; N150 -1.04 9.20 21.29; N151 -1.76 10.24 20.62; H152 -0.13 9.58 21.54; H153 -1.46 8.94 22.19; H154 -2.09 10.92 21.30; H155 -2.59 9.89 20.15", "the saddle": "N97 -1.93 7.03 19.33; N103 0.85 8.07 19.22; Al144 -0.37 7.47 20.53; C145 1.11 8.10 22.17; H146 1.63 9.07 22.15; H147 1.80 7.38 21.72; H148 1.01 7.80 23.22; Cl149 -0.18 5.36 21.13; N150 -1.40 8.79 21.54; N151 -1.57 10.02 20.83; H152 -0.24 8.63 22.00; H153 -2.15 8.58 22.20; H154 -1.60 10.79 21.50; H155 -2.48 10.04 20.35", "the path's end": "N97 -2.02 6.97 19.33; N103 0.86 8.04 19.23; Al144 -0.48 7.41 20.40; C145 3.64 7.00 21.40; H146 4.57 7.57 21.47; H147 3.46 6.72 20.36; H148 3.72 6.10 22.00; Cl149 0.19 5.50 21.17; N150 -1.02 8.63 21.59; N151 -1.42 9.69 20.70; H152 2.81 7.60 21.76; H153 -0.92 8.89 22.56; H154 -0.82 10.51 20.76; H155 -2.38 10.00 20.88"}, "notes_on_the_results": {"doubts": ["The path's start lies 1.11 eV above the adsorbed complex. No path up to it was converged, so a higher saddle may lie there. Or a much easier way may start from that complex."]}, "run_times": ["search for the lowest product with the learned potential PET-MAD and D3(BJ), 2 runs (154 to 155 atoms): 460 to 660 s each on 16 vCPUs (AMD EPYC, Intel Xeon).", "first guesses at the step's saddles with the learned potential PET-MAD and D3(BJ), 2 runs (154 to 155 atoms): 395 to 657 s each on 16 vCPUs (AMD EPYC, Intel Xeon).", "relaxations with a learned potential, and not DFT, 3 runs (149 to 155 atoms): 41 to 43 s each on one shared H100.", "checks of the proposed structures with the learned potential PET-MAD and D3(BJ), 3 runs (154 to 155 atoms): 56 to 685 s each on 8 vCPUs (AMD EPYC).", "r²SCAN+rVV10 relaxation in VASP, with the learned potential PET-MAD choosing the steps, 19 runs (144 to 155 atoms): 223 to 1,545 s each on 32 vCPUs (AMD EPYC, Intel Xeon).", "r²SCAN+rVV10 single point in VASP, after a rough start in RPBE, 22 runs (144 to 155 atoms): 178 to 585 s each on 32 vCPUs (AMD EPYC, Intel Xeon).", "r²SCAN+rVV10 relaxation of a molecule in VASP, with the learned potential PET-MAD choosing the steps, 4 runs (5 to 10 atoms): 88 to 507 s each on 8 vCPUs (AMD EPYC).", "r²SCAN+rVV10 single point of a molecule in VASP, after a rough start in RPBE, 4 runs (5 to 10 atoms): 87 to 121 s each on 8 vCPUs (AMD EPYC).", "relaxations with the learned potential PET-MAD and D3(BJ), 2 runs (149 to 150 atoms): 98 to 152 s each on 16 vCPUs (AMD EPYC, Intel Xeon).", "search for the step's paths with the learned potential PET-MAD and D3(BJ) (155 atoms): 15,090 s on 16 vCPUs (AMD EPYC).", "searches for saddles and their ends with a learned potential, and not DFT, 3 runs (155 atoms): 37 to 603 s each on one shared H100.", "turning groups about their bonds, with no energies: 5 s on 4 vCPUs (AMD EPYC).", "r²SCAN+rVV10 search for saddles and their ends in VASP, with the learned potential PET-MAD choosing the steps (155 atoms): 6,024 s on 32 vCPUs (Intel Xeon).", "rev-vdW-DF2 single point in VASP, after a rough start in RPBE, 6 runs (149 to 155 atoms): 127 to 265 s each on 16 vCPUs (AMD EPYC, Intel Xeon).", "RPBE single point in VASP, after a rough start in RPBE, 6 runs (149 to 155 atoms): 117 to 143 s each on 16 vCPUs (AMD EPYC, Intel Xeon).", "HSE06-D3(BJ) single point in VASP, after a rough start in RPBE, 6 runs (149 to 155 atoms): 331 to 576 s each on 32 vCPUs (AMD EPYC).", "rev-vdW-DF2 single point of a molecule in VASP, after a rough start in RPBE, 2 runs (5 to 6 atoms): 33 to 43 s each on 8 vCPUs (AMD EPYC).", "RPBE single point of a molecule in VASP, after a rough start in RPBE, 2 runs (5 to 6 atoms): 20 to 24 s each on 8 vCPUs (AMD EPYC).", "HSE06-D3(BJ) single point of a molecule in VASP, after a rough start in RPBE, 2 runs (5 to 6 atoms): 29 to 35 s each on 8 vCPUs (AMD EPYC).", "r²SCAN+rVV10 force constants by finite differences in VASP, 5 runs (149 to 155 atoms): 3,980 to 7,102 s each on 32 vCPUs (AMD EPYC, Intel Xeon).", "r²SCAN+rVV10 force constants by finite differences in VASP, 2 runs (5 to 6 atoms): 693 to 969 s each on 8 vCPUs (AMD EPYC)."]}